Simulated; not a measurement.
{"formula": "Cs2Er2HfTe6", "space_group": "C2/m", "property": "band gap", "method": {"name": "HSE06, without phonons or spin–orbit coupling, but for the values that name the coupling", "program": "our DFT code", "known_error": "In our tests on six semiconductors with 4f electrons in the core, HSE06's gap was narrower than the measured one, mostly an edge of absorption, by 0.35 eV on average and by up to 0.6."}, "notes": ["Real 4f levels can lie within the gap, and absorb light below it.", "Coordinates of k are in the reciprocal axes of the conventional cell.", "The remaining notes are on the crystal's structure and ground state.", "Er is calculated as trivalent, with its 4f electrons held in the core, so their moment and levels are left out. Its PAW file is pslibrary's, regenerated with an added f projector that was set by agreement with VASP.", "The ground state's values with spin–orbit coupling are our DFT code's without it, plus the changes that VASP finds in r²SCAN, since our DFT code can't add it with our PAW files that hold 4f electrons in the core."], "caution": "The crystal's structure or ground state is in some doubt; see the notes after the results.", "values": {"band_gap_eV": 1.43, "gap_type": "indirect", "valence_top_at": "Γ", "conduction_bottom_at": "zone-boundary point k = (0, 1, 0)", "least_direct_gap_eV": 2.01, "least_direct_gap_at": "Γ", "band_gap_with_spin_orbit_eV": 1.11, "least_direct_gap_with_spin_orbit_eV": 1.64}, "structure": {"cell": {"a": 7.432, "b": 12.858, "c": 9.41, "beta": 106.06}, "sites": [["Cs", "4g", 0, 0.1709, 0], ["Er", "4h", 0, 0.332, 0.5], ["Hf", "2c", 0, 0, 0.5], ["Te", "4i", 0.2566, 0, 0.3142], ["Te", "8j", 0.2272, 0.1581, 0.6879]], "relaxed_in": "r²SCAN+rVV10", "starting_structure": "a calculated one from the Alexandria database"}, "ground_state": {"method": "r²SCAN+rVV10", "program": "our DFT code", "energy_above_hull_meV_per_atom": 8, "band_gap_eV": 1.08, "band_gap_with_spin_orbit_eV": 0.76, "magnetic_order_without_4f_moments": "none"}, "notes_on_the_results": {"notes": ["The gap with spin–orbit coupling is HSE06's, less the 0.32 eV that the coupling takes from the gap in VASP's r²SCAN on this structure. That is only an estimate, and may be too wide, since VASP's band edges weren't searched for. The least direct gap with it is estimated in the same way. The coupling can't be added in our DFT code, since our PAW files with 4f electrons in the core are only scalar-relativistic.", "The remaining notes are on the crystal's structure and ground state.", "The ground state's band edges weren't searched for again with spin–orbit coupling, so its gap with that may be too wide."]}, "run_times": {"this_property": ["Our DFT code, HSE06 single point with band energies (11 atoms, 45 k-points, bands at 7 k-points): 4.5 min on 32 vCPUs (Intel Xeon)."]}}